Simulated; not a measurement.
{"formula": "BiOBr", "space_group": "P4/nmm", "property": "the gap in a hybrid whose share of exact exchange follows the crystal's screening", "method": {"name": "a dielectric-dependent hybrid, starting from the crystal as relaxed in r²SCAN+rVV10", "program": "dft", "run_in": "DD-r²SCANH with spin–orbit coupling", "in_general": "DD-r²SCANH is r²SCAN with a share 1/ε∞ of exact exchange at every range. Elements beyond Ni bring spin–orbit coupling, except beside some lanthanides. Zero-point motion, narrowing wide gaps by up to 1 eV, is omitted. Allowing for both, over 39 solids (Riemelmoser et al., 2026, Nat. Commun. 17, 8323) its mean error was 0.1 eV for gaps under 4.5 eV and 0.4 above. HSE06 rivals it only below 2 eV. The DFT code gives the permittivity and the levels, and our own scripts find the band edges among them.", "caveats": ["This hybrid has no fitted number, but its authors chose r²SCAN as its base by agreement with measured band gaps, and this crystal may have been among those compared."]}, "values": {"band_gap_by_DD-r²SCANH_in_eV": 3.13, "excess_of_the_least_direct_gap_over_the_band_gap_by_DD-r²SCANH_in_eV": 0.19, "electronic_permittivity_by_r²SCAN": 6.04}, "structure": {"origin_choice": 2, "cell": {"a": 3.919, "c": 8.161}, "sites": [["Bi", "2c", 0.25, 0.25, 0.1525], ["O", "2a", 0.75, 0.25, 0], ["Br", "2c", 0.25, 0.25, 0.6576]], "relaxed_in": "r²SCAN+rVV10", "starting_structure": "a measured one from the Crystallography Open Database"}, "notes_on_the_results": {"notes": ["The DFT code calculated the crystal as relaxed in r²SCAN+rVV10, with no atom moved, in the dielectric-dependent hybrid DD-r²SCANH, which here is r²SCAN with 16.6% exact exchange at every range.", "That share is the inverse of the electronic permittivity, which by perturbation theory in r²SCAN is 6.04, the mean of the principal values 4.86, 6.63 and 6.63.", "Band gap in DD-r²SCANH, with spin–orbit coupling: 3.13 eV, indirect, from a point near k = (0.4, 0, 0.5) to Z. The least direct gap is 3.32 eV, at Z. Without the coupling the band gap is 3.50 eV. Here k is in the reciprocal axes of the conventional cell."]}, "run_times": {"this_calculation": ["r²SCAN DFPT permittivity and Born charges with their ground state (6 atoms, 128 k-points, 128-point k-mesh for the field's response in a reduced basis): 60 s on 4 vCPUs (AMD EPYC).", "r²SCAN-based global hybrid single point with band energies (6 atoms, 64 k-points, bands at 2 k-points): 10 s on 16 vCPUs (AMD EPYC).", "r²SCAN+SOC single point with band energies (6 atoms, 75 k-points, with a search for the band edges over many further k-points): 18 s on 16 vCPUs (AMD EPYC).", "r²SCAN-based global hybrid+SOC single point with band energies (6 atoms, 64 k-points, bands at 1 k-point): 41 s on 16 vCPUs (AMD EPYC).", "Together these used 22 vCPU-minutes."]}}